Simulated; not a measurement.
{"formula": "CuInGeSe4", "space_group": "I-4", "property": "point defect", "of": {"defect": "In vacancy"}, "method": {"name": "HSE06 supercell at one k-point, with the atoms held where r²SCAN+rVV10 left them after a search in PBEsol, and corrected for its size", "program": "VASP 6.6.1, with our DFT code for the band gap and the permittivities, and pydefect 0.10.1 for the correction", "known_error": "This sort of defect wasn't checked systematically, but donors' levels deeper than 0.1 eV were 0.3 eV from measured ones on average, and anion vacancies' 0.5 eV; it binds localised holes less deeply than our study in r²SCAN, by up to 2 eV in the widest gaps."}, "notes": ["Charges from +1 to −3 were calculated, in a supercell of 56 atoms whose images lie 11.5 Å apart. There, at one mean-value k-point, away from Γ, VASP relaxed 30 defect structures with PBEsol, and then, with r²SCAN+rVV10, the best at each charge that the defect held. A relaxation stops, often at its first step in the second functional, once it is predicted to gain under 4 meV more in the first or 8 meV in the second, and that gain is counted. One that runs out of steps may have up to 50 meV left. The size correction (after Kumagai and Oba) uses a static permittivity of 10.7 to 11.8 by axis.", "At a charge of −1 or above, the vacancy's holes can bond the anions around it in many ways. So further starting structures brought those anions together, or moved one towards the empty site. The most promising new structures, if any, were also relaxed in r²SCAN+rVV10, and count where it finds them clearly lower. A still lower one isn't ruled out.", "Only the nearest neighbours are listed, so longer bonds may be left out.", "The remaining notes are on the crystal's structure and ground state.", "r²SCAN+rVV10 puts Cu's and Ag's filled d levels too high, so such a compound's gap is typically 0.6 to 1.1 eV too narrow, and can close."], "caution": "Some of these results are doubtful; see the notes after them.", "values": {"host_band_gap_eV": 1.74, "stable_charges": [0, -1, -2, -3], "further_charges_may_be_stable": true, "transition_levels": [{"charges": "0/-1", "above_valence_band_eV": null, "below_conduction_band_eV": null}, {"charges": "-1/-2", "above_valence_band_eV": 0.99, "below_conduction_band_eV": 0.74}, {"charges": "-2/-3", "above_valence_band_eV": null, "below_conduction_band_eV": null}]}, "structure": {"cell": {"a": 5.744, "c": 10.655}, "sites": [["Cu", "2a", 0, 0, 0], ["In", "2b", 0, 0, 0.5], ["Ge", "2c", 0, 0.5, 0.25], ["Se", "8g", 0.2372, 0.232, 0.137]], "relaxed_in": "r²SCAN+rVV10", "starting_structure": "a calculated one from the Materials Project"}, "ground_state": {"method": "r²SCAN+rVV10", "program": "our DFT code", "energy_above_hull_meV_per_atom": 0, "magnetic_order": "none"}, "notes_on_the_results": {"notes": ["VASP then ran HSE06 on five of the defect's structures and on the perfect cell, with the atoms held. Those are the states that were stable in r²SCAN or might become so, and the hybrid hasn't tested any other charge. The valence-band top is the perfect cell's highest level, moved by r²SCAN's step from its k-point to the true top, and the gap of 1.7 eV is HSE06's by our DFT code.", "A carrier is widely spread in the hybrid. In so small a cell its exchange with itself and the size correction then make its level too deep, so that isn't settled. In our tests such acceptors came out 0.15 to 0.35 eV deeper than measured.", "A hybrid can put a charge's structures and spins in another order than r²SCAN+rVV10 does, and tends to favour bonds between anions. So any other one that r²SCAN+rVV10 had relaxed was to be repeated too, if by r²SCAN+rVV10's differences of energy it would come within 0.2 eV of being stable in HSE06, within 0.5 eV at a charge that HSE06 hadn't yet run, or within 0.8 eV where it has more such bonds than r²SCAN+rVV10's choice. That doesn't hold for the spread form of a carrier whose trapped form HSE06 had run. That added one run, at a charge of −1, but that changes none of the stable states. One further state at a charge of +1 was left out, since r²SCAN+rVV10 holds its carriers only loosely. It may be stable all the same.", "As the Fermi level rises through the gap, the defect's charge goes from 0 to −1, then −2, then −3. (0/−1) isn't settled, and came out 0.23 eV above the valence-band top and 1.51 eV below the conduction-band bottom. (−1/−2) lies 0.99 eV above the valence-band top and 0.74 eV below the conduction-band bottom. No positive state was found to be stable in the gap.", "At a charge of −3, its 4 nearest Se (at first 2.60 Å away) move about 0.35 Å inwards. At a charge of −2, with one unpaired electron and 59% of the atoms' spin on two Se, its 4 nearest Se (at first 2.60 Å away) move by up to 0.6 Å inwards. At a charge of −1, one Se atom nearby moves 1.0 Å towards the site, and then has 1 Se at 2.39 Å and 1 Ge at 2.46 Å, while one other Se atom moves 1.0 Å towards the site. At a charge of 0, with one unpaired electron and 66% of the atoms' spin on four Se and two Cu, its 4 nearest Se (at first 2.60 Å away) move by 0.2 to 0.7 Å inwards.", "At a charge of 0 a carrier has a wide orbital, which in so small a cell gains up to 0.09 eV too much by exchange with itself, so it may be bound that much less.", "Another state at a charge of −2 isn't counted, since a carrier has a wide orbital, which in so small a cell gains too much by exchange with itself.", "The study in r²SCAN has these doubts, which the hybrid hasn't tested. With the Fermi level at the conduction-band bottom, Cu on In's site and a distant vacancy of Cu together cost 1.2 eV less, so there this vacancy may turn into such a pair.", "The charge −2 is stable by only 0.07 eV, which is within this method's error, so it may not be stable at all.", "Another form of this crystal is 2 meV per atom lower, so this one may be unstable to a distortion that this supercell can't hold.", "Separate calculations, on this crystal or similar ones, suggest that, at a charge of 0, −1, −2 or −3, the vacancy may have a lower structure than this search found, in which an atom of another element has left its own site for the empty one. So the values that this is estimated to change most aren't given, and others may be off by some tenths of an eV. The other values and notes are for the structures that were found, which may persist behind a barrier that wasn't calculated."]}, "run_times": {"this_property": ["Our DFT code, r²SCAN single point, 2 runs (7 atoms): 8 s (4×4×4 k-mesh) and 12 s (245 k-points) on 4 vCPUs (AMD EPYC).", "Our DFT code, r²SCAN single point with band energies, 3 runs (7 atoms): from 7 s (4×4×4 k-mesh, bands at 3 k-points) to 14 s (4×4×4 k-mesh, bands at 62 k-points) on 4 vCPUs (AMD EPYC), summing to 28 s.", "Our DFT code, HSE06 single point with band energies (7 atoms, 5×5×5 k-mesh, bands at 2 k-points): 84 s on 16 vCPUs (AMD EPYC).", "Our DFT code, r²SCAN DFPT Γ-point phonons, permittivity and Born charges with their ground state (7 atoms, 128 k-points, 9×9×9 k-mesh for the density and further k-points of its own for the field's response): 6.8 min on 4 vCPUs (Intel Xeon 6975P-C).", "pydefect, finite-size charge corrections, 41 runs: 2 to 3 s each on 4 vCPUs, summing to 96 s.", "Its runs, timed or not, include those on the perfect crystal, and the semilocal search for the defect's structures."]}}